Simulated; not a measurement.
{"formula": "Mn3Al2Si3O12", "space_group": "Ia-3d", "property": "the elastic constants, and the bulk, shear and Young's moduli", "method": {"name": "small strains, starting from the crystal as relaxed in MS2", "program": "VASP 6.6.1", "run_in": "MS2", "as_run": ["VASP strained the relaxed crystal, in MS2."], "in_general": "The cell is strained slightly along each independent direction, its atoms are relaxed, and the elastic constants are read from the stresses, in the ground state's own method and magnetic order. The moduli are Hill's means for a dense polycrystal at 0 K. They say how a perfect crystal gives at first, and nothing of when it yields or breaks. Our DFT code, VASP or ABINIT gives the forces and stresses, and our own scripts fit the constants to them. Outside our DFT code they also relax the atoms, and they correct VASP's stress for its cutoff."}, "notes": ["VASP strained the relaxed crystal, in MS2."], "structure": {"cell": {"a": 11.597}, "sites": [["Mn", "24c", 0.125, 0, 0.25], ["Al", "16a", 0, 0, 0], ["Si", "24d", 0.375, 0, 0.25], ["O", "96h", 0.0348, 0.0479, 0.6521]], "relaxed_in": "MS2", "starting_structure": "a measured one from the Crystallography Open Database"}, "values": {"bulk_modulus_in_GPa": 177, "shear_modulus_in_GPa": 91, "Young's_modulus_in_GPa": 233}, "notes_on_the_results": {"notes": ["Elastic constants in GPa (atoms relaxed under strains of about 1%, averaged over magnetic domains): C₁₁ = 302, C₁₂ = 114, C₄₄ = 88.8.", "A polycrystal, by Hill's mean: bulk modulus 177 GPa, shear modulus 90.8 GPa, Young's modulus 233 GPa, Poisson's ratio 0.28."]}, "run_times": {"this_calculation": ["The learned potential PET-OMat, finite-difference Hessian to precondition DFT's relaxation, 5 runs (80 atoms): 24 to 49 s each on 4 vCPUs (AMD EPYC), summing to 3.1 min.", "VASP, MS2 relaxation in a fixed cell for the elastic constants, 5 runs (80 atoms, 3×3×3 k-mesh, spin-polarised): from 2.4 h (5 steps) to 5.7 h (6 steps) on 32 vCPUs (AMD EPYC), summing to 18 h.", "Together these used 582 vCPU-hours."]}}